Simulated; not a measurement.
{"formula": "NaTlBa2Br6", "space_group": "R3", "property": "band gap", "method": {"name": "HSE06, without phonons or spin–orbit coupling, but for the values that name the coupling", "program": "dft", "known_error": "In our tests on ten halides of Tl or Pb, HSE06 without spin–orbit coupling missed the measured gap by 0.3 eV on average, either way."}, "notes": ["The change that spin–orbit coupling makes to the gap is from HSE06 made self-consistent with it.", "In our tests on five halides of Tl or Pb, HSE06's gap with the coupling was 0.4 to 1.0 eV narrower than the measured one.", "Coordinates of k are in the reciprocal axes of the conventional cell."], "values": {"band_gap_eV": 4.9, "gap_type": "direct", "valence_top_at": "zone-boundary point k = (0, 0, 1.5)", "conduction_bottom_at": "zone-boundary point k = (0, 0, 1.5)", "least_direct_gap_eV": 4.9, "band_gap_with_spin_orbit_eV": 4.66, "least_direct_gap_with_spin_orbit_eV": 4.66}, "structure": {"cell": {"a": 8.055, "c": 20.621}, "sites": [["Na", "3a", 0, 0, 0], ["Tl", "3a", 0, 0, 0.4918], ["Ba", "3a", 0, 0, 0.207], ["Ba", "3a", 0, 0, 0.6995], ["Br", "9b", 0.0071, 0.3712, 0.2657], ["Br", "9b", 0.0516, 0.6688, 0.7619]], "relaxed_in": "r²SCAN+rVV10", "starting_structure": "a calculated one from the Alexandria database"}, "ground_state": {"method": "r²SCAN+rVV10", "program": "dft", "energy_above_hull_meV_per_atom": 103, "band_gap_eV": 4.37, "band_gap_with_spin_orbit_eV": 4.13, "magnetic_order": "none"}, "run_times": {"this_property": ["HSE06 single point with band energies, 2 runs (10 atoms, bands at 2 k-points): 16 s (2×2×2 k-mesh) and 22 s (16 k-points) on 16 vCPUs (Intel Xeon).", "HSE06+SOC single point with band energies (10 atoms, 2×2×2 k-mesh, bands at 2 k-points): 1.8 min on 16 vCPUs (Intel Xeon).", "Together these used 39 vCPU-minutes."]}}